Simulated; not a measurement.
{"formula": "Sc4Ni2InSi4", "space_group": "C2/m", "property": "electric field gradients and quadrupole couplings", "method": {"name": "r²SCAN", "program": "our DFT code", "known_error": "In our tests on 74 crystals, 83 quadrupole couplings of various elements lay typically 10% from the measured ones, and within 25% four times in five, though small ones can be far off."}, "notes": ["The gradients are for atoms at rest. Vzz is the tensor's principal value of largest size. A coupling is the size of eQVzz/h, for the isotope's tabulated quadrupole moment Q (Stone, IAEA, INDC(NDS)-0833, 2021). A site's number counts its element's sites in the structure's order.", "Spin–orbit coupling is left out, which can move the gradients at and beside In. In our tests it moved some heavy elements' by next to nothing, and Bi's in Bi₂Se₃ by over half.", "The gradient at Ni is less sure than the known error says. In our repeats of gradients over 0.3 × 10²¹ V/m² that passed our other checks, our DFT code's and VASP's sizes differed by over a quarter at 17 of 48 sites of Ni and 12 of 44 of Ir, against 4% of all others."], "caution": "Some of these results are doubtful; see the notes after them.", "values": {"sites": {"Sc1": {"Vzz_1e21_V_per_m2": -2.28, "asymmetry": 0.55, "isotope": "45Sc", "quadrupole_coupling_size_MHz": 12.1, "highest_NQR_line_MHz": 2.52}, "Sc2": {"Vzz_1e21_V_per_m2": 1.92, "asymmetry": 0.92, "isotope": "45Sc", "quadrupole_coupling_size_MHz": 10.2, "highest_NQR_line_MHz": 1.99}, "Ni": {"Vzz_1e21_V_per_m2": -1.14, "asymmetry": 0.92, "isotope": "61Ni", "quadrupole_coupling_size_MHz": 4.46, "highest_NQR_line_MHz": 2.52}, "In": {"Vzz_1e21_V_per_m2": -4.01, "asymmetry": 0.79, "Vzz_axis": "along b", "isotope": "115In", "quadrupole_coupling_size_MHz": 74.8, "highest_NQR_line_MHz": 11.8}, "Si1": {"Vzz_1e21_V_per_m2": -2.16, "asymmetry": 0.7}, "Si2": {"Vzz_1e21_V_per_m2": 3.81, "asymmetry": 0.07}}}, "structure": {"cell": {"a": 14.51, "b": 3.951, "c": 6.658, "beta": 108.33}, "sites": [["Sc", "4i", 0.3427, 0, 0.0658], ["Sc", "4i", 0.4138, 0, 0.6157], ["Ni", "4i", 0.2208, 0, 0.6234], ["In", "2a", 0, 0, 0], ["Si", "4i", 0.0677, 0, 0.6549], ["Si", "4i", 0.1996, 0, 0.2569]], "relaxed_in": "r²SCAN", "starting_structure": "a calculated one, made by putting other elements into a structure from the Materials Project or the Crystallography Open Database and relaxing it with the learned potential PET-OMat"}, "ground_state": {"method": "r²SCAN", "program": "our DFT code", "energy_above_hull_meV_per_atom": 0, "magnetic_order": "none"}, "notes_on_the_results": {"notes": ["By Löwdin's projections, In's p orbital along the axis of Vzz holds 0.96 electrons, and the two across it 0.75 each on average. These counts move charge from anions to cations, so they compare only between sites with like neighbours, and to about 0.03 electron. In our tests such counts followed large changes of a gradient, but not always those of about 10%.", "At Sc1, Sc2, Ni, Si1 and Si2, a coarser mesh of k-points may change the gradient by up to a quarter, or by 0.04 × 10²¹ V/m² where it is small.", "Where the asymmetry is near 1, Vzz's sign and axis say little."]}, "run_times": {"this_property": ["Our DFT code, r²SCAN single point with electric field gradients, 2 runs (11 atoms): 15 s (540 k-points) and 36 s (1,152 k-points) on 16 vCPUs (AMD EPYC).", "Our DFT code, r²SCAN single point (11 atoms, 540 k-points): 18 s on 16 vCPUs (AMD EPYC).", "Together these used 18 vCPU-minutes."]}}